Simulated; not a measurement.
{"formula": "VOF2", "space_group": "Cc", "property": "relaxed structure and formation energy", "method": {"name": "r²SCAN+U (U = 1 eV on V)", "program": "dft", "known_error": "On oxides and halides with a U in our tests, it missed measured formation enthalpies by 0.03 eV per atom and volumes by 1% on average. Its competing phases and elements may have used any of our builds. Put on one zero, their energies agreed within 0.13 meV per atom in nine of ten, but about one magnetic run in fifty ended in another state."}, "notes": ["The hull is built from a list of measured and predicted phases of these elements, in the same method. Most of those were relaxed by a learned potential and then loosely by DFT, which in a few left the potential's cell as it was.", "The energies of the metals with a U, and of O₂, F₂ and Cl₂, each have a shift that is fitted to measured formation enthalpies.", "In our tests on fluorides of Cr and Co, the method favoured the metal's higher valence by about 0.2 eV per metal atom, which bears on the energy above the hull.", "A label such as V1 counts that element's sites, in the structure's order.", "The formation energy is relative to V's fitted energy, O₂'s fitted energy and F₂'s fitted energy.", "In our tests on five chlorides and bromides, the gap in r²SCAN with a U was up to 1.5 eV too narrow. We have tested no fluoride, whose gap may be several eV too narrow.", "r²SCAN+U can choose the wrong magnetic order, or give one to a crystal that really has none.", "A U can give moments to a compound with one d electron that really has none, as it does the metal SrVO₃, and VO₂, whose ions really pair."], "caution": "Some of these results are doubtful; see the notes after them.", "structure": {"cell": {"a": 8.857, "b": 5.093, "c": 13.178, "beta": 90.46}, "sites": [["V", "4a", 0, 0.0117, 0], ["V", "4a", 0.1656, 0.4723, 0.1649], ["V", "4a", 0.3226, 0.0318, 0.8339], ["O", "4a", 0.1082, 0.2008, 0.0706], ["O", "4a", 0.2728, 0.2981, 0.2377], ["O", "4a", 0.3578, 0.2769, 0.9088], ["F", "4a", 0.0206, 0.301, 0.5765], ["F", "4a", 0.1541, 0.1151, 0.4084], ["F", "4a", 0.1819, 0.199, 0.7412], ["F", "4a", 0.3145, 0.4002, 0.5702], ["F", "4a", 0.4539, 0.2227, 0.3982], ["F", "4a", 0.4773, 0.0978, 0.7353]], "relaxed_in": "r²SCAN+U (U = 1 eV on V)", "before_relaxation": {"source": "a calculated one from the Materials Project", "space_group": "Cc", "cell": {"a": 8.801, "b": 5.053, "c": 13.171, "beta": 90.65}, "sites": [["V", "4a", 0, 0.0086, 0], ["V", "4a", 0.1669, 0.468, 0.1647], ["V", "4a", 0.3235, 0.032, 0.8343], ["O", "4a", 0.1122, 0.1992, 0.0733], ["O", "4a", 0.2783, 0.2963, 0.2395], ["O", "4a", 0.3575, 0.2835, 0.9104], ["F", "4a", 0.0193, 0.3055, 0.5781], ["F", "4a", 0.1568, 0.1199, 0.4096], ["F", "4a", 0.1806, 0.1996, 0.742], ["F", "4a", 0.3154, 0.394, 0.5724], ["F", "4a", 0.4593, 0.2167, 0.3994], ["F", "4a", 0.4796, 0.1066, 0.7367]]}}, "values": {"formation_energy_eV_per_atom": -2.861, "energy_above_hull_meV_per_atom": 19, "band_gap_eV": 1.7, "gap_is_direct": false, "least_direct_gap_eV": 1.71, "density_g_per_cm3": 3.52, "volume_Å3_per_atom": 12.38, "magnetic_order": "ferrimagnetic", "kind_of_order_is_decided_in_this_method": true, "net_moment_μB_per_formula_unit": 0.33, "dimensions_of_bonding": 3, "is_polar": true, "nearest_neighbours_Å": {"V–O": 1.61, "V–F": 1.89}, "neighbours": {"V1 and V3": "2 O (1 at 1.62 to 1.64 and 1 at 2.11 to 2.15 Å) and 4 F at 1.89 to 1.95 Å [VO₂F₄ octahedron, uneven bonds, angles 81 to 100°]", "V2": "2 O at 1.61 and 1.93 Å and 4 F at 1.93 to 2.08 Å [VO₂F₄ octahedron, uneven bonds, angles 81 to 100°]", "O1, O2 and O3": "2 V (1 at 1.61 to 1.64 and 1 at 1.93 to 2.15 Å) (154 to 160° apart)", "F1, F2, F3, F4, F5 and F6": "2 V at 1.89 to 2.08 Å (137 to 155° apart)"}, "shortest_distances_of_other_pairs_Å": {"V–V": 3.51}, "lowest_mixture_of_other_formulas": [{"formula": "V4O5F7", "space_group": "P1", "share_of_atoms": 0.5, "formation_energy_eV_per_atom": -2.772, "structure_is_from": "the Materials Project"}, {"formula": "V4O3F9", "space_group": "P1", "share_of_atoms": 0.5, "formation_energy_eV_per_atom": -2.96, "structure_is_from": "the Materials Project"}], "energy_above_that_mixture_meV_per_atom": 5}, "measured": ["Measured on VOF2 (phase not stated): density 3.396 g/cm³ (293 K, pycnometry)."], "notes_on_the_results": {"notes": ["DFT reaches this structure both by itself and after a learned potential has taken the relaxation's first steps. No distortion of lower symmetry was looked for, except any that an order of spins or orbitals brings, so the crystal may be unstable against one.", "Through its 2 O and 4 F, each V shares corners with 6 V (V–O/F–V 137 to 160°).", "The crystal lies 19 meV per atom above another structure of this formula, one from our own calculations in space group Cc too but with its atoms arranged differently. That structure has a formation energy of −2.880 eV per atom and 12.3 Å³ per atom, and is listed with 8 atoms in its primitive cell. On its own mesh of k-points, that structure's gap is 1.3 eV in r²SCAN+U (a full calculation may find another magnetic order, and a gap that differs by about 1 eV).", "Occupations of the d shells' natural orbitals, out of 1 for each spin, with U = 1 eV on V: V1, majority 0.98, 0.36, 0.32, 0.27, 0.20 and minority 0.29, 0.20, 0.19, 0.18, 0.08; V2, majority 0.94, 0.35, 0.30, 0.28, 0.21 and minority 0.31, 0.22, 0.21, 0.20, 0.08; V3, majority 0.98, 0.35, 0.29, 0.27, 0.19 and minority 0.30, 0.22, 0.21, 0.19, 0.08.", "The electrons with a U may settle in several states, and this is the lowest that a search found in this cell.", "The band gap is indirect, from the zone-boundary point k = (1, 0, 0) to a point near k = (0.33, 0.17, −0.33). Both edges of the gap belong to the majority spin. The least direct gap within one spin lies at a point near k = (0.88, 0.12, 0.13). Here k is in the reciprocal axes of the conventional cell."]}, "run_times": {"relaxation_and_ground_state": ["The learned potential PET-OMat, first guess at the structure, which DFT may not use (24 atoms): 12 s on 4 vCPUs (AMD EPYC).", "r²SCAN+U single point, 12 runs (24 atoms): from 17 s (30 k-points, light settings) to 39 s (30 k-points, spin-polarised) on 4 vCPUs (AMD EPYC), summing to 6.0 min.", "r²SCAN+U single point, 30 runs (spin-polarised): from 10 s (24 atoms, 30 k-points, light settings) to 60 s (24 atoms, 160 k-points) on 16 vCPUs (AMD EPYC), summing to 9.6 min.", "r²SCAN+U search for the lowest filling of the orbitals, 3 runs (24 atoms, 9 k-points, spin-polarised, light settings): 16 to 57 s each on 4 vCPUs (AMD EPYC), summing to 2.1 min.", "r²SCAN+U relaxation, 4 runs (24 atoms, spin-polarised): from 16 s (24 k-points, 5 steps) to 29 s (30 k-points, 8 steps) on 16 vCPUs (AMD EPYC), summing to 93 s.", "r²SCAN+U single point with band energies, 2 runs (24 atoms, 120 k-points, spin-polarised): 45 s (bands at 37 k-points) and 48 s (bands at 80 k-points) on 16 vCPUs (AMD EPYC).", "Together these used 3.9 vCPU-hours."]}}